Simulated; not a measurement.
{"formula": "AgCl", "space_group": "Fm-3m", "property": "relaxed structure and ground state", "method": {"name": "rev-vdW-DF2", "program": "VASP 6.6.1", "in_general": "The crystal is relaxed with density functional theory in VASP, a plane-wave PAW code, using rev-vdW-DF2, a nonlocal van der Waals functional, with spin. DFT starts from a learned potential's guess (PET-MAD or PET-OMat) where that lies near the starting structure, and from the starting structure too where the guess goes far. A few collinear magnetic orders are tried wherever a moment survives, and the relaxation keeps the starting symmetry unless such an order lowers it. All this is at 0 K, for perfectly ordered crystals, without zero-point energy, spin–orbit coupling or a Hubbard U. VASP gives the energies, forces and stresses, and our own optimiser moves the atoms and the cell, with the stress corrected for the finite cutoff."}, "values": {"volume_Å3_per_atom": 21.16, "density_g_per_cm3": 5.62, "formation_energy_eV_per_atom": -0.535, "band_gap_eV": 0.82, "least_direct_gap_eV": 2.93, "magnetic_order": "none"}, "structure": {"cell": {"a": 5.532}, "sites": [["Ag", "4a", 0, 0, 0], ["Cl", "4b", 0.5, 0.5, 0.5]], "relaxed_in": "rev-vdW-DF2", "starting_structure": "a measured one from the Crystallography Open Database", "before_relaxation": {"space_group": "Fm-3m", "cell": {"a": 5.546}, "sites": [["Ag", "4a", 0, 0, 0], ["Cl", "4b", 0.5, 0.5, 0.5]]}}, "measured": ["Measured at an unlisted temperature: a = 5.546 Å (Hull and Keen, Physical Review B, 1999; COD 9011666). The relaxed volume is 0.8% smaller."], "notes_on_the_results": {"notes": ["Relaxed AgCl: space group Fm-3m, 2 atoms in the primitive cell, 21.16 Å³ per atom, 5.62 g/cm³", "Neighbours: Ag has 6 Cl at 2.77 Å [AgCl₆ octahedron]. Cl has 6 Ag at 2.77 Å. The shortest Ag–Ag distance is 3.91 Å.", "Formation energy: −0.535 eV per atom, from fcc Ag (space group Fm-3m) and Cl₂ molecules.", "Magnetism: no moments. No lower state came from starting with parallel or opposed spins.", "Band gap (rev-vdW-DF2): 0.82 eV, indirect, from L to Γ. The least direct gap is 2.93 eV, at a point near k = (0.11, 0.11, 0). Here k is in the reciprocal axes of the conventional cell."]}, "run_times": {"this_calculation": ["VASP, rev-vdW-DF2 single point, 5 runs: from 11 s (2 atoms, 6×6×6 k-mesh, light settings) to 25 s (4 atoms, 108 k-points, spin-polarised, light settings) on 16 vCPUs, summing to 82 s.", "The learned potential PET-OMat, finite-difference Hessian to precondition DFT's relaxation (2 atoms): 8 s on 4 vCPUs (AMD EPYC).", "VASP, rev-vdW-DF2 relaxation (2 atoms, 6×6×6 k-mesh, 3 steps): 64 s on 16 vCPUs (AMD EPYC).", "VASP, rev-vdW-DF2 single point with band energies (2 atoms, 8×8×8 k-mesh, bands at 131 k-points): 24 s on 16 vCPUs (AMD EPYC).", "Together these used 46 vCPU-minutes."]}}